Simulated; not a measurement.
{"material": "amorphous SiO₂/largely crystalline HfO₂ with an oxide layer of 75% Pr and 25% Ba", "family": "dipole layers between amorphous silica and largely crystalline hafnia", "design": {"dopant": "Ba", "codopant": "Pr", "share": 75}, "added_cations_1e14_per_cm2": {"Ba": 1.81, "Pr": 5.44}, "method": "Learned potentials made this structure. NEP89 quenched the two films, and PET-MAD relaxed them, and then, with every mass set to 25 u, melted the middle of the stack at 5000 K, held it at 3200 K for 4.5 ps, cooled it to 1400 K in 9 ps and then to 100 K, and relaxed it. r²SCAN in our DFT code at 500 eV (PAW, Γ point, dipole correction) then relaxed it for up to 12 steps, towards 0.12 eV/Å. Atoms tagged 0 stayed where the potentials put them, and those tagged 2 moved as one body. The undoped stacks' and crystalline oxides' values were calculated beforehand in our DFT code, with the same PAW files. A threshold shift is the vacuum step of a blank, which is the same stack with a layer of HfO₂, less this stack's. The learned potential is poor for open 4f shells, so it melted La in place of Pr, and only the DFT relaxation tells the two apart. There Pr is trivalent, with its 4f electrons held in the core, so their levels are left out of the gap.", "check_against_measurements": "This method missed its check: for six elements, differences between mean shifts were 0.32 V off, where 0.25 was allowed and predicting no change gives 0.44. That supports a large change's direction, and not its size. The other quantities are unchecked. No measured shift was compared for Ba. No measured shift was compared for Pr.", "limits": "There is no silicon channel, gate metal or fixed charge, and the layer was put at the interface by hand. The potentials have no explicit long-range electrostatics. PET-MAD's energies favour large dipoles more than r²SCAN's do, so it probably exaggerates differences between layers. The slab's free faces can set its gap. The melt's height is fixed by an assumed volume for each oxide, which the added thickness mostly repeats.", "note": "This is one small glass. Its step scatters from glass to glass by 0.6 to 1.2 V, depending on the layer, so only the mean of many is a prediction. A state's shares are as our DFT code divides it among the atoms, and another division would give other shares.", "caution": "Some of these results are doubtful; see the notes after them.", "zero_of_the_shifts": "The blank only adds HfO₂ to HfO₂, which should shift nothing, yet its vacuum step lies 0.26 ± 0.05 V from that of the stack with no layer, for an unknown cause. So the zero of these shifts is unsure by about that much, and those from the blank were mostly more negative than the measured ones.", "threshold_shift_of_all_cells_V": {"mean": -0.905, "standard_error": 0.081, "cells": 128, "mean_from_the_stack_with_no_layer": -0.641}, "r2SCAN": {"vacuum_step_hafnia_less_silica_eV": 0.003, "slab_gap_eV": 3.54, "highest_filled_state_shares": {"O": 0.95, "Si": 0.0, "Hf": 0.02, "Ba": 0.0, "Pr": 0.03}, "lowest_empty_state_shares": {"O": 0.7, "Si": 0.28, "Hf": 0.01, "Ba": 0.01, "Pr": 0.01}, "threshold_shift_V": -0.954, "largest_force_left_eV_per_angstrom": 0.108, "dopants": {"Ba": {"effective_coordination_number": 5.74, "oxygen_bond_angstrom": 2.746, "share_of_its_oxygens_on_Si": 0.82, "share_of_its_oxygens_on_Hf": 0.27}, "Pr": {"effective_coordination_number": 5.64, "oxygen_bond_angstrom": 2.397, "share_of_its_oxygens_on_Si": 0.33, "share_of_its_oxygens_on_Hf": 0.67}}, "Si_O_Si_bridges": 42, "oxygens_on_one_Si": 11, "O_O_bonds": 0}, "structure_from_the_learned_potentials": {"cell_angstrom": [10.5, 10.5, 29.0], "elements": "O O O O Si O O Si O O O Si O O Si O O Si O O O O O O O O O O Si O Si O Si O O Si O Si O O O O Si O Si O O Si O O Si Si Si O O Si O O O O O Si Si O Si Si O Si Si Si O O O O O O O O O O Hf Hf Hf Hf Hf O Hf O O Hf Hf O O O O O O O O Hf O O O Hf Hf O Hf O O Hf Hf O Hf O O Hf O O O O O O Hf O O Hf Hf Hf O O Hf Hf Hf O Hf O O O O O O O O O O Ba O O Pr O O Pr O O Pr O O Pr Ba O Pr O Pr", "tags": "0100001010110000100011001011011001110111011010101010100011111110001101102121212122212111221212222211221212211112222121111221121121112222111112211111111111111111111", "positions_angstrom": [[1.927, 1.31, 7.454], [7.468, 7.954, 9.782], [3.949, 4.829, 5.683], [0.362, 1.265, 5.333], [1.901, 1.433, 5.821], [4.692, 8.739, 5.199], [7.2, 5.141, 12.909], [2.369, 4.428, 5.813], [9.625, 3.48, 11.54], [0.579, 6.617, 7.256], [4.088, 8.527, 11.723], [5.997, 4.838, 11.922], [9.398, 4.539, 7.034], [5.057, 4.369, 7.883], [8.849, 8.543, 5.878], [2.846, 0.21, 5.306], [1.046, 9.508, 11.836], [0.757, 1.27, 8.57], [10.086, 7.746, 5.157], [2.122, 8.178, 5.678], [8.216, 0.788, 13.682], [9.237, 6.942, 11.699], [7.41, 8.107, 5.246], [7.438, 3.297, 8.259], [5.646, 2.062, 9.301], [5.612, 6.641, 6.492], [4.82, 7.817, 9.207], [3.219, 6.257, 10.501], [5.364, 5.053, 6.452], [1.237, 4.877, 11.291], [4.774, 3.379, 14.367], [6.166, 9.104, 7.317], [8.04, 3.655, 6.782], [1.069, 10.353, 9.375], [10.38, 4.933, 9.295], [8.259, 8.973, 8.786], [9.86, 1.13, 7.766], [0.642, 9.12, 10.318], [6.122, 2.878, 15.174], [0.79, 2.496, 9.648], [2.357, 2.89, 5.259], [7.641, 10.497, 8.922], [8.387, 8.11, 11.155], [6.804, 4.389, 5.971], [0.208, 3.839, 10.468], [1.598, 4.3, 7.268], [1.096, 7.589, 10.084], [5.981, 8.136, 6.009], [6.804, 0.836, 11.348], [1.528, 5.65, 5.058], [6.424, 0.732, 9.796], [9.491, 1.085, 6.178], [6.033, 3.598, 8.976], [8.904, 10.156, 5.727], [3.611, 9.394, 7.505], [0.962, 7.053, 5.739], [4.972, 3.81, 12.749], [1.618, 7.024, 12.603], [6.208, 4.289, 10.404], [9.467, 9.096, 10.089], [4.257, 4.714, 15.175], [7.142, 0.055, 12.786], [4.424, 7.34, 10.725], [8.875, 8.168, 7.452], [4.966, 9.235, 8.396], [0.256, 5.11, 7.772], [5.479, 6.378, 11.563], [1.746, 6.418, 11.088], [3.306, 9.262, 5.905], [1.241, 8.512, 13.175], [5.133, 10.277, 9.58], [8.444, 2.309, 5.958], [2.592, 6.597, 23.88], [7.465, 0.994, 17.464], [2.588, 1.348, 23.883], [4.367, 6.145, 17.648], [6.089, 9.037, 23.939], [7.644, 9.139, 18.826], [4.337, 1.387, 21.929], [9.13, 3.932, 15.259], [9.59, 5.226, 22.408], [4.34, 2.64, 23.513], [0.841, 7.889, 23.51], [9.319, 5.487, 16.552], [7.838, 7.89, 23.51], [4.679, 4.182, 19.376], [1.108, 8.675, 19.037], [6.166, 8.863, 16.089], [7.839, 1.39, 21.928], [0.84, 2.639, 23.511], [0.956, 4.511, 19.267], [2.59, 9.038, 23.942], [9.496, 0.302, 20.271], [0.841, 4.111, 22.122], [0.836, 1.388, 21.927], [2.59, 3.788, 23.94], [9.588, 6.594, 23.881], [7.837, 6.639, 21.926], [8.098, 6.678, 18.068], [0.794, 1.259, 19.845], [6.088, 6.596, 23.88], [9.59, 3.785, 23.934], [2.508, 5.293, 20.271], [2.592, 10.476, 22.414], [7.842, 8.363, 16.864], [6.089, 1.347, 23.883], [6.09, 5.226, 22.41], [8.124, 4.1, 17.712], [9.911, 8.03, 19.763], [7.652, 0.593, 19.394], [4.279, 9.356, 19.546], [7.839, 9.362, 22.123], [6.09, 10.476, 22.413], [9.59, 9.034, 23.934], [6.09, 3.788, 23.937], [8.056, 4.05, 19.663], [4.338, 6.637, 21.924], [8.139, 6.793, 15.552], [9.215, 9.629, 16.271], [2.434, 10.216, 20.293], [9.568, 5.226, 20.31], [4.339, 4.11, 22.123], [4.339, 7.888, 23.51], [1.86, 3.944, 17.479], [4.054, 10.185, 17.823], [7.84, 2.64, 23.511], [0.586, 9.498, 15.698], [7.972, 7.406, 19.876], [4.34, 9.36, 22.124], [6.653, 5.453, 20.124], [4.567, 2.329, 19.697], [4.341, 6.2, 19.618], [9.591, 10.476, 22.411], [0.844, 9.362, 22.124], [2.59, 5.225, 22.41], [7.839, 4.112, 22.122], [5.617, 7.835, 19.77], [0.35, 5.856, 15.24], [5.786, 0.176, 20.22], [2.483, 2.368, 19.535], [0.31, 5.847, 17.974], [9.59, 1.344, 23.883], [0.839, 6.637, 21.926], [10.167, 2.868, 19.366], [5.768, 10.299, 13.595], [3.574, 0.404, 12.402], [2.919, 7.79, 19.41], [0.892, 0.092, 18.22], [2.26, 6.008, 16.36], [6.776, 2.497, 19.722], [1.328, 8.237, 17.081], [5.743, 4.338, 17.125], [0.714, 0.974, 15.543], [7.646, 9.036, 12.243], [8.879, 1.75, 15.637], [4.678, 2.24, 17.693], [3.748, 2.105, 14.591], [2.399, 1.89, 16.877], [5.804, 7.504, 13.962], [2.302, 9.188, 14.2], [9.502, 5.168, 13.236], [10.401, 8.54, 14.046], [5.5, 0.547, 16.084]]}, "structure_after_r2SCAN": {"cell_angstrom": [10.5, 10.5, 29.0], "elements": "O O O O Si O O Si O O O Si O O Si O O Si O O O O O O O O O O Si O Si O Si O O Si O Si O O O O Si O Si O O Si O O Si Si Si O O Si O O O O O Si Si O Si Si O Si Si Si O O O O O O O O O O Hf Hf Hf Hf Hf O Hf O O Hf Hf O O O O O O O O Hf O O O Hf Hf O Hf O O Hf Hf O Hf O O Hf O O O O O O Hf O O Hf Hf Hf O O Hf Hf Hf O Hf O O O O O O O O O O Ba O O Pr O O Pr O O Pr O O Pr Ba O Pr O Pr", "tags": "0100001010110000100011001011011001110111011010101010100011111110001101102121212122212111221212222211221212211112222121111221121121112222111112211111111111111111111", "positions_angstrom": [[1.927, 1.31, 7.454], [7.426, 8.014, 9.743], [3.949, 4.829, 5.683], [0.362, 1.265, 5.333], [1.901, 1.433, 5.821], [4.692, 8.739, 5.199], [7.088, 5.229, 12.854], [2.369, 4.428, 5.813], [9.605, 3.441, 11.501], [0.579, 6.617, 7.256], [3.901, 8.562, 11.546], [5.945, 4.928, 11.81], [9.398, 4.539, 7.034], [5.057, 4.369, 7.883], [8.849, 8.543, 5.878], [2.846, 0.21, 5.306], [1.019, 9.493, 11.783], [0.757, 1.27, 8.57], [10.086, 7.746, 5.157], [2.122, 8.178, 5.678], [7.941, 0.765, 13.786], [9.236, 7.002, 11.597], [7.41, 8.107, 5.246], [7.438, 3.297, 8.259], [5.618, 2.098, 9.309], [5.612, 6.641, 6.492], [4.808, 7.798, 9.128], [3.166, 6.229, 10.358], [5.364, 5.053, 6.452], [1.224, 4.859, 11.257], [4.701, 3.491, 14.074], [6.166, 9.104, 7.317], [8.04, 3.655, 6.782], [1.068, 10.337, 9.334], [10.365, 4.912, 9.282], [8.241, 9.014, 8.755], [9.86, 1.13, 7.766], [0.614, 9.106, 10.273], [6.076, 3.037, 14.82], [0.817, 2.487, 9.642], [2.357, 2.89, 5.259], [7.634, 10.543, 8.827], [8.335, 8.154, 11.123], [6.804, 4.389, 5.971], [0.2, 3.819, 10.455], [1.598, 4.3, 7.268], [1.042, 7.575, 10.009], [5.981, 8.136, 6.009], [6.917, 0.893, 11.266], [1.528, 5.65, 5.058], [6.443, 0.772, 9.747], [9.491, 1.085, 6.178], [6.038, 3.62, 8.968], [8.904, 10.156, 5.727], [3.611, 9.394, 7.505], [0.962, 7.053, 5.739], [4.87, 3.845, 12.454], [1.622, 7.01, 12.507], [6.296, 4.41, 10.312], [9.436, 9.147, 10.046], [4.212, 4.871, 14.812], [7.028, 0.068, 12.698], [4.328, 7.354, 10.624], [8.875, 8.168, 7.452], [4.966, 9.235, 8.396], [0.256, 5.11, 7.772], [5.404, 6.455, 11.472], [1.715, 6.402, 11.002], [3.306, 9.262, 5.905], [1.268, 8.483, 13.109], [5.169, 10.283, 9.566], [8.444, 2.309, 5.958], [2.775, 6.709, 23.455], [7.664, 1.234, 17.125], [2.771, 1.46, 23.458], [4.523, 6.359, 17.236], [6.273, 9.149, 23.514], [7.799, 9.33, 18.415], [4.52, 1.499, 21.504], [9.16, 3.953, 15.048], [9.774, 5.338, 21.984], [4.523, 2.752, 23.088], [1.024, 8.001, 23.086], [9.398, 5.543, 16.284], [8.022, 8.002, 23.085], [4.847, 4.333, 18.948], [1.245, 8.711, 18.827], [6.372, 9.014, 15.747], [8.022, 1.502, 21.503], [1.024, 2.751, 23.086], [1.179, 4.477, 18.895], [2.774, 9.15, 23.517], [9.689, 0.381, 19.867], [1.025, 4.223, 21.698], [1.019, 1.5, 21.502], [2.774, 3.9, 23.515], [9.772, 6.706, 23.456], [8.02, 6.751, 21.501], [8.289, 6.835, 17.757], [0.959, 1.315, 19.412], [6.272, 6.708, 23.456], [9.774, 3.897, 23.509], [2.691, 5.4, 19.859], [2.776, 10.588, 21.989], [8.034, 8.445, 16.464], [6.273, 1.459, 23.458], [6.273, 5.338, 21.985], [8.069, 4.286, 17.386], [10.01, 8.111, 19.493], [7.824, 0.756, 19.021], [4.435, 9.508, 19.052], [8.023, 9.474, 21.698], [6.273, 10.588, 21.988], [9.774, 9.146, 23.509], [6.274, 3.9, 23.512], [8.112, 4.231, 19.318], [4.521, 6.749, 21.499], [8.222, 6.824, 15.223], [9.419, 9.775, 16.087], [2.633, 10.362, 19.869], [9.798, 5.118, 19.917], [4.523, 4.222, 21.698], [4.523, 8.0, 23.086], [2.166, 4.026, 17.104], [4.157, 10.272, 17.298], [8.024, 2.752, 23.086], [0.807, 9.586, 15.618], [8.028, 7.634, 19.508], [4.523, 9.472, 21.699], [6.751, 5.633, 19.773], [4.737, 2.497, 19.372], [4.505, 6.348, 19.211], [9.775, 10.588, 21.986], [1.027, 9.474, 21.699], [2.774, 5.337, 21.985], [8.023, 4.224, 21.697], [5.784, 8.007, 19.341], [0.369, 5.859, 14.899], [5.93, 0.303, 19.768], [2.617, 2.517, 19.207], [0.445, 5.778, 17.618], [9.774, 1.456, 23.458], [1.022, 6.749, 21.501], [10.382, 2.837, 18.73], [5.569, 10.348, 13.334], [3.389, 0.491, 12.257], [3.1, 7.922, 19.12], [1.102, 0.098, 17.792], [2.306, 6.05, 16.038], [6.906, 2.639, 19.438], [1.413, 8.167, 16.919], [5.788, 4.437, 16.735], [0.93, 1.033, 15.189], [7.592, 9.068, 12.208], [9.182, 1.751, 15.412], [4.87, 2.294, 17.391], [3.714, 2.203, 14.358], [2.625, 1.91, 16.577], [5.511, 7.559, 13.918], [2.413, 9.091, 14.09], [9.407, 5.211, 13.102], [10.469, 8.6, 14.012], [5.763, 0.737, 15.702]]}, "notes_on_the_results": {"known_limit": "Where our DFT code holds a lanthanide's 4f shell in the core, it uses pslibrary's PAW files with an added f projector. That projector was set by agreement with VASP, so a repeat in VASP isn't wholly independent. "}, "run_times": ["melt and quench of 2 cells with the learned potential PET-MAD, 64 runs (163 atoms): 4,009 to 5,451 s each on 4 vCPUs (AMD EPYC).", "r²SCAN relaxation in our DFT code, 128 runs (163 atoms): 138 to 1,197 s each on 16 vCPUs (AMD EPYC, Intel Xeon).", "HSE06 single point in our DFT code, 4 runs (163 atoms): 580 to 788 s each on 16 vCPUs (AMD EPYC)."]}